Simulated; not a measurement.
{"formula": "CoSb3", "space_group": "Im-3", "property": "relaxed structure and ground state", "method": {"name": "revTPSS", "program": "VASP 6.6.1", "in_general": "The crystal is relaxed with density functional theory in VASP, a plane-wave PAW code, using revTPSS, a meta-GGA functional, with spin. DFT starts from a learned potential's guess (PET-MAD or PET-OMat) where that lies near the starting structure, and from the starting structure too where the guess goes far. A few collinear magnetic orders are tried wherever a moment survives, and the relaxation keeps the starting symmetry unless such an order lowers it. All this is at 0 K, for perfectly ordered crystals, without zero-point energy, spin–orbit coupling, a Hubbard U or long-range dispersion forces. VASP gives the energies, forces and stresses, and our own optimiser moves the atoms and the cell, with the stress corrected for the finite cutoff.", "caveats": ["In our tests this functional took one or more elements, which it isn't run on, to energies that seem too low by over 0.1 eV per atom. A compound could do the same."]}, "structure": {"cell": {"a": 8.988}, "sites": [["Co", "8c", 0.25, 0.25, 0.25], ["Sb", "24g", 0, 0.1599, 0.3337]], "relaxed_in": "revTPSS", "starting_structure": "a measured one from the Crystallography Open Database", "before_relaxation": {"space_group": "Im-3", "cell": {"a": 9.035}, "sites": [["Co", "8c", 0.25, 0.25, 0.25], ["Sb", "24g", 0, 0.1602, 0.3351]]}}, "values": {"volume_Å3_per_atom": 22.69, "density_g_per_cm3": 7.76, "formation_energy_eV_per_atom": -0.204, "band_gap_eV": 0.36, "least_direct_gap_eV": 0.36, "magnetic_order": "none"}, "measured": ["Measured at an unlisted temperature: a = 9.035 Å (Acta Chemica Scandinavica A 28, 99, 1974; COD 9015513). The relaxed volume is 1.6% smaller. In the measured cell, the relaxed fractional coordinates put every atom within 0.02 Å of its measured place."], "notes_on_the_results": {"notes": ["Relaxed CoSb₃: space group Im-3, 16 atoms in the primitive cell, 22.69 Å³ per atom, 7.76 g/cm³", "Neighbours: Co has 6 Sb at 2.50 Å [octahedron, angles 86 to 94°]. Sb has 2 Co at 2.50 Å (128° apart) and 2 Sb at 2.87 and 2.99 Å.", "Formation energy: −0.204 eV per atom, from ferromagnetic hcp Co (space group P6_3/mmc) and rhombohedral Sb (space group R-3m).", "Magnetism: no moments survive from a start with parallel spins.", "Band gap (revTPSS): 0.36 eV, direct, at Γ."]}, "run_times": {"this_calculation": ["VASP, revTPSS single point, 4 runs (16 atoms): from 11 min to 21 min (both of those: 3×3×3 k-mesh, spin-polarised, light settings) on 4 vCPUs, summing to 59 min.", "The learned potential PET-OMat, finite-difference Hessian to precondition DFT's relaxation, 2 runs (16 atoms): 9 to 12 s each on 4 vCPUs (AMD EPYC).", "VASP, revTPSS relaxation, 2 runs (16 atoms, 3 steps): 12 min (3×3×3 k-mesh) and 16 min (4×4×4 k-mesh) on 16 vCPUs (AMD EPYC).", "VASP, revTPSS single point with band energies (16 atoms, 4×4×4 k-mesh, bands at 56 k-points): 22 min on 16 vCPUs (AMD EPYC).", "Together these used 17 vCPU-hours."]}}